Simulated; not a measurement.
{"property": "hyperfine couplings of a paramagnetic defect, as ESR and ENDOR would see them", "host": "β-Ga₂O₃", "formula": "Ga2O3", "defect": "Re on a site of Ga", "symbol": "Re_Ga", "charge": 3, "spin_S": "1/2", "lies_on": "site 2 of Ga's 2 kinds (6 O at a mean 2.00 Å in the crystal)", "method": "Every coupling is calculated by DFT, and not measured, in the plane-wave PAW program VASP 6.6.1 (a patched build), with the tensors as in Szász, Hornos, Marsman and Gali (Phys. Rev. B 88, 075202). Each is under its method's name: the screened hybrid HSE06; DD-PBE0, an unscreened hybrid with a share of 1/ε∞ = 0.265 of exact exchange (with ε∞ from r²SCAN in our DFT code); the meta-GGA r²SCAN; or the GGA PBEsol. With less exact exchange a trapped carrier tends to spread further. The cell has 170 sites, on r²SCAN's lattice from our DFT code, with the Γ point alone, a cutoff of 405 eV and the PAW files Ga_d_GW, O and Re_pv. The starting structure and the spin came from an earlier search over sites, shapes and spins, in r²SCAN and HSE06 in our DFT code. HSE06 relaxed it at that spin, aiming at forces under 0.05 eV/Å. Each method was then made self-consistent at that one structure and spin, from HSE06's orbitals. The contact term includes VASP's perturbative term for the core's polarisation at O and Re, which VASP finds with a GGA's potential in every method. It leaves out the frozen core's polarisation at Ga. No quadrupole coupling is given for Re, as the field gradient there depends too much on the PAW file or on spin–orbit coupling. The calculation is scalar-relativistic, with no spin–orbit coupling, and so has no g shift and no orbital term. It has no vibrations either. Nuclear spins, moments and abundances are from EasySpin's table, after Stone (IAEA INDC(NDS)-0658 and 0650).", "lab_check": "For transition-metal guests' own nuclei, the method missed its check against 28 measured couplings: HSE06's median error in a coupling's size was 39%, with 8 within 30%. DD-PBE0's was 39%, r²SCAN's 51% and PBEsol's 48%. Even the 16 d³ and d⁵ ions of V to Fe, which have little orbital moment, were all too small in size in HSE06, by 30 to 57%. The 5 d⁷ and d⁸ ions of Co, Ni and Cu, whose orbital term is left out, were all too large, by 15 to 216%. For nuclei other than transition-metal guests' own, the method passed its check against 73 measured couplings of 45 centres: HSE06's median error in a coupling's size was 7%, with 65 within 30%. DD-PBE0's was 7%, r²SCAN's 10% and PBEsol's 19%. HSE06's median error in 16 measured quadrupole couplings' sizes was 8%, and 58 of 71 centres had the point group of their source's model. Signs weren't checked, and many of the measured values were read from abstracts or from others' tables. Another 8 measured centres have no finished calculation.", "known_error": "In tests in HSE06 on a few centres, the largest coupling of the atom with the most spin changed by up to 7% in a cell twice as large (5 centres, in SiC, AlN, Si₃N₄ and HfO₂), by up to 3% with a higher cutoff and finer grids (9 centres), and by under 1% when relaxed further (10). In the first two of those tests, weaker couplings changed by up to 11% and 6%. All of those were at the Γ point. For five more centres in smaller cells of InGaZnO₄, In₂O₃ and ZnO, three of them at a mean-value point, the higher cutoff and finer grids changed none by over 4%. In narrower gaps the spin reaches further, and the errors are larger: for Se⁺ in Si, in PBEsol, 512 sites on a mesh changed the nearest Si's coupling by about 20%, and a weaker one by over a factor of two. Each PAW file was tested on a few small radicals or free ions, against all-electron X2C in PySCF in the same functional, with the coupling's operator by our own code. Each isotope below has VASP's error in a for the worst test with s-like spin, and for the worst with pure p or d spin, whose a comes from polarisation alone, where there was such a test. Those errors are percentages of the all-electron HSE06 value, and a positive one lies on the side away from zero. With p or d spin, much of r²SCAN's and PBEsol's difference from HSE06 in a is this error in the core's treatment, so b and the atoms' spins compare the functionals more fairly. The field gradients weren't tested in that way. Quadrupole couplings of B, Zn, Ga, Ge and In may be somewhat off. Searching 47 defects again, with three times the random moves, found a state that was over 0.1 eV lower at 5 of their 154 stable charges (3%), all in oxides.", "definitions": "Couplings are for H = S·A·I, with the state's whole spin S, and include the sign of the isotope's magnetic moment. The isotropic part a is the contact term. The axial part b is half of the dipolar principal value of largest size, so an axial tensor has a + 2b along its axis and a − b across it. At g = 2, 28.0 MHz splits a line by 1 mT. Vzz is the electric field gradient's principal value of largest size, and η is |Vxx − Vyy|/|Vzz|. In the methods other than HSE06, b and Vzz are from the principal values whose axes lie nearest to HSE06's. An atom's spin is the net spin, in electrons, of all the space that is nearer to it than to any other atom, so a vacancy's is shared among its neighbours. The parts by angular momentum are those within its PAW sphere, which misses much of a diffuse orbital and can take in some of a neighbour's. Places are in Å from the defect's middle. They and the axes are in the Cartesian frame of the primitive cell below. A small v is a vacancy.", "notes": ["Spin lies in the d shell of Re. Except in high-spin d⁵ and octahedral d³, the missing orbital term can change its couplings by up to a factor of three, or even their sign.", "No a is given for Re. ", "Re's b may be too large, through its PAW file."], "structure_in_HSE06": {"in_words": "One Re lies on a 6-fold site of Ga, with 6 O at 1.86 to 2.02 Å.", "atoms_as_element_x_y_z_spin": ["Re 0.00 0.00 0.00 0.75", "O 1.79 0.00 0.49 -0.01", "O 0.22 1.45 -1.17 0.06", "O 0.23 -1.45 -1.17 0.06", "O -1.87 0.00 -0.27 -0.01", "O -0.22 -1.46 1.38 0.04", "O -0.23 1.46 1.38 0.04"]}, "spin_on_all_atoms_by_element": {"HSE06": {"Ga": 0.04, "O": 0.21, "Re": 0.75}, "DD-PBE0": {"Ga": 0.04, "O": 0.21, "Re": 0.75}, "r²SCAN": {"Ga": 0.05, "O": 0.22, "Re": 0.73}, "PBEsol": {"Ga": 0.06, "O": 0.27, "Re": 0.67}}, "isotopes": {"¹⁸⁷Re": {"I": "5/2", "γ/2π_MHz/T": 9.817, "Q_barn": 2.07, "natural_abundance_percent": 62.6, "tests_on_radicals": {"with pure d spin": {"all_electron_a_in_HSE06_MHz": -1908, "VASP's_error_percent": {"HSE06": -3, "r²SCAN": 2, "PBEsol": 18}}}}, "⁶⁹Ga": {"I": "3/2", "γ/2π_MHz/T": 10.248, "Q_barn": 0.171, "natural_abundance_percent": 60.108, "tests_on_radicals": {"with s-like spin": {"all_electron_a_in_HSE06_MHz": 1783, "VASP's_error_percent": {"HSE06": -1, "r²SCAN": -3, "PBEsol": 0}}, "with pure p spin": {"all_electron_a_in_HSE06_MHz": -310, "VASP's_error_percent": {"HSE06": 22, "r²SCAN": 31, "PBEsol": 5}}, "VASP's_error_in_b_in_HSE06_percent": -2}}, "¹⁷O": {"I": "5/2", "γ/2π_MHz/T": -5.774, "Q_barn": -0.0256, "natural_abundance_percent": 0.038, "tests_on_radicals": {"with s-like spin": {"all_electron_a_in_HSE06_MHz": -275, "VASP's_error_percent": {"HSE06": 3, "r²SCAN": 15, "PBEsol": 6}}, "with pure p spin": {"all_electron_a_in_HSE06_MHz": -58.8, "VASP's_error_percent": {"HSE06": 5, "r²SCAN": 69, "PBEsol": 19}}, "VASP's_error_in_b_in_HSE06_percent": 2}}}, "about_the_shells": "No symmetry was imposed on the runs. The approximate point group has those of the crystal's operations that keep the nearby atoms within 0.07 Å (0.2 Å in a flexible network, if its bonds match), and the main spins and their couplings within 15%, in HSE06 or on a mesh if one was run. Spins and tensors are averaged over it, since the supercell and its k-point often have less symmetry than the defect. Where they split like nuclei by more than that, the group found is too low. A shell is the nuclei of one element that lie about as far from the defect's middle and whose principal values match within about 5% of the largest, by symmetry or by chance. Its values are their mean, and its place, neighbours and axis are those of one of them. Only the defect's own atoms, those with the most spin and the most strongly coupled are given, and none that lies nearly as close to the defect's image in the next cell. The values are for one frozen structure, whose spin can be gathered on fewer atoms than ESR finds. A real centre that hops or tunnels between like distortions shows their average, and one on another of the host's sites may differ.", "approximate_point_group": "Cs", "shells": [{"nucleus": "¹⁸⁷Re", "count": 1, "role": "the defect's own and the one with the most spin in HSE06", "place_Å": "0.00 0.00 0.00", "neighbours": "6 O at 1.86 to 2.02 Å", "spin_on_each_atom": {"HSE06": 0.746, "DD-PBE0": 0.748, "r²SCAN": 0.726, "PBEsol": 0.669}, "spin_in_its_sphere_in_HSE06": {"s": 0.009, "p": 0.007, "d": 0.778}, "axial_b_MHz": {"HSE06": -242, "DD-PBE0": -244, "r²SCAN": -215, "PBEsol": -224}, "axis_of_b_in_HSE06": "0.99 0.00 0.12"}, {"nucleus": "⁶⁹Ga", "count": 2, "place_Å": "-0.04 -3.17 0.06", "from_the_nearest_atom_with_the_most_spin_Å": 3.17, "neighbours": "6 O at 1.89 to 2.16 Å", "spin_on_each_atom": {"HSE06": 0.012, "DD-PBE0": 0.012, "r²SCAN": 0.014, "PBEsol": 0.017}, "spin_in_its_sphere_in_HSE06": {"s": 0.006, "p": 0.006, "d": 0.002}, "isotropic_a_MHz": {"HSE06": 104, "DD-PBE0": 102, "r²SCAN": 137, "PBEsol": 174}, "axial_b_MHz": {"HSE06": 4.3, "DD-PBE0": 4.28, "r²SCAN": 4.49, "PBEsol": 5.01}, "principal_values_in_HSE06_MHz": [113, 100, 99.6], "axis_of_b_in_HSE06": "0.03 1.00 -0.09", "quadrupole_coupling_eQVzz/h_MHz": {"HSE06": 18.5, "DD-PBE0": 18.6, "r²SCAN": 17.7, "PBEsol": 17.4}, "η_in_HSE06": 0.78}, {"nucleus": "⁶⁹Ga", "count": 2, "place_Å": "-0.16 -1.53 -3.06", "from_the_nearest_atom_with_the_most_spin_Å": 3.42, "neighbours": "4 O at 1.81 to 1.92 Å", "spin_on_each_atom": {"HSE06": 0.007, "DD-PBE0": 0.007, "r²SCAN": 0.008, "PBEsol": 0.009}, "spin_in_its_sphere_in_HSE06": {"s": 0.003, "p": 0.006, "d": 0.002}, "isotropic_a_MHz": {"HSE06": 50.9, "DD-PBE0": 49.8, "r²SCAN": 65.4, "PBEsol": 75.5}, "axial_b_MHz": {"HSE06": 4.19, "DD-PBE0": 4.17, "r²SCAN": 4.46, "PBEsol": 4.81}, "principal_values_in_HSE06_MHz": [59.3, 46.9, 46.5], "axis_of_b_in_HSE06": "0.34 0.14 0.93", "quadrupole_coupling_eQVzz/h_MHz": {"HSE06": 37.1, "DD-PBE0": 37.3, "r²SCAN": 35.5, "PBEsol": 34.9}, "η_in_HSE06": 0.13}, {"nucleus": "¹⁷O", "count": 2, "place_Å": "0.23 -1.45 -1.17", "from_the_nearest_atom_with_the_most_spin_Å": 1.88, "neighbours": "1 Re at 1.88 Å and 2 Ga at 1.92 to 2.13 Å", "spin_on_each_atom": {"HSE06": 0.062, "DD-PBE0": 0.061, "r²SCAN": 0.064, "PBEsol": 0.07}, "spin_in_its_sphere_in_HSE06": {"p": 0.03}, "isotropic_a_MHz": {"HSE06": -0.7, "DD-PBE0": -0.79, "r²SCAN": -7.06, "PBEsol": 0.73}, "core's_part_of_a_in_HSE06_MHz": 5.66, "axial_b_MHz": {"HSE06": -12.4, "DD-PBE0": -12.4, "r²SCAN": -11.5, "PBEsol": -11.0}, "principal_values_in_HSE06_MHz": [-25.5, 14.7, 8.77], "axis_of_b_in_HSE06": "-0.17 -0.56 0.81", "quadrupole_coupling_eQVzz/h_MHz": {"HSE06": -2.3, "DD-PBE0": -2.31, "r²SCAN": -2.21, "PBEsol": -2.06}, "η_in_HSE06": 0.21}, {"nucleus": "¹⁷O", "count": 2, "place_Å": "-0.23 1.46 1.38", "from_the_nearest_atom_with_the_most_spin_Å": 2.02, "neighbours": "3 Ga at 1.94 to 2.15 Å and 1 Re at 2.02 Å", "spin_on_each_atom": {"HSE06": 0.041, "DD-PBE0": 0.04, "r²SCAN": 0.043, "PBEsol": 0.045}, "spin_in_its_sphere_in_HSE06": {"p": 0.018}, "isotropic_a_MHz": {"HSE06": -1.29, "DD-PBE0": -1.32, "r²SCAN": -6.14, "PBEsol": -0.59}, "core's_part_of_a_in_HSE06_MHz": 3.33, "axial_b_MHz": {"HSE06": -6.05, "DD-PBE0": -6.03, "r²SCAN": -5.82, "PBEsol": -5.85}, "principal_values_in_HSE06_MHz": [-13.4, 5.18, 4.34], "axis_of_b_in_HSE06": "0.04 0.83 -0.56", "quadrupole_coupling_eQVzz/h_MHz": {"HSE06": -2.6, "DD-PBE0": -2.61, "r²SCAN": -2.41, "PBEsol": -2.25}, "η_in_HSE06": 0.6}, {"nucleus": "⁶⁹Ga", "count": 2, "place_Å": "-1.59 1.53 2.76", "from_the_nearest_atom_with_the_most_spin_Å": 3.53, "neighbours": "4 O at 1.81 to 1.94 Å", "spin_on_each_atom": {"HSE06": 0.001, "DD-PBE0": 0.001, "r²SCAN": 0.002, "PBEsol": 0.002}, "spin_in_its_sphere_in_HSE06": {"p": 0.001}, "isotropic_a_MHz": {"HSE06": 9.34, "DD-PBE0": 9.06, "r²SCAN": 12.1, "PBEsol": 14.2}, "axial_b_MHz": {"HSE06": 0.98, "DD-PBE0": 0.98, "r²SCAN": 1.03, "PBEsol": 1.13}, "principal_values_in_HSE06_MHz": [11.3, 8.39, 8.33], "axis_of_b_in_HSE06": "0.67 -0.35 -0.65", "quadrupole_coupling_eQVzz/h_MHz": {"HSE06": 32.4, "DD-PBE0": 32.6, "r²SCAN": 31.0, "PBEsol": 30.4}, "η_in_HSE06": 0.14}, {"nucleus": "⁶⁹Ga", "count": 1, "place_Å": "3.36 0.00 -0.73", "from_the_nearest_atom_with_the_most_spin_Å": 3.44, "neighbours": "4 O at 1.80 to 1.99 Å", "spin_on_each_atom": {"HSE06": 0.0, "DD-PBE0": 0.0, "r²SCAN": 0.001, "PBEsol": 0.0}, "isotropic_a_MHz": {"HSE06": 6.69, "DD-PBE0": 6.55, "r²SCAN": 7.9, "PBEsol": 6.18}, "axial_b_MHz": {"HSE06": 0.37, "DD-PBE0": 0.37, "r²SCAN": 0.4, "PBEsol": 0.39}, "principal_values_in_HSE06_MHz": [7.43, 6.36, 6.27], "axis_of_b_in_HSE06": "1.00 0.00 -0.07", "quadrupole_coupling_eQVzz/h_MHz": {"HSE06": 51.7, "DD-PBE0": 52.0, "r²SCAN": 49.3, "PBEsol": 48.2}, "η_in_HSE06": 0.05}, {"nucleus": "¹⁷O", "count": 1, "place_Å": "-1.87 0.00 -0.27", "from_the_nearest_atom_with_the_most_spin_Å": 1.89, "neighbours": "1 Re at 1.89 Å and 2 Ga at 1.96 Å", "spin_on_each_atom": {"HSE06": -0.013, "DD-PBE0": -0.013, "r²SCAN": -0.013, "PBEsol": -0.009}, "spin_in_its_sphere_in_HSE06": {"s": -0.001, "p": -0.019}, "isotropic_a_MHz": {"HSE06": 2.52, "DD-PBE0": 2.52, "r²SCAN": 1.87, "PBEsol": 1.35}, "core's_part_of_a_in_HSE06_MHz": -3.06, "axial_b_MHz": {"HSE06": 2.43, "DD-PBE0": 2.41, "r²SCAN": 2.38, "PBEsol": 1.8}, "principal_values_in_HSE06_MHz": [7.38, 1.14, -0.96], "axis_of_b_in_HSE06": "-0.02 0.00 1.00", "quadrupole_coupling_eQVzz/h_MHz": {"HSE06": 3.4, "DD-PBE0": 3.4, "r²SCAN": 3.28, "PBEsol": 3.18}, "η_in_HSE06": 0.3}], "agreement_between_methods": {"about": "Each is against HSE06. The overlap is 1 − Σ|s − s′|/Σ(|s| + |s′|) over all atoms, and is 1 where their spins are the same. The counts and the mean are over the shells above that have a principal value of 5 MHz or more in HSE06, and the mean is of the changes' sizes, in the principal value whose axis lies nearest to that of HSE06's largest. DD-PBE0 has nearly HSE06's share of exact exchange in this host, so their agreement is little test.", "DD-PBE0": {"overlap_of_the_atoms'_spins": 1.0, "shells_with_the_same_sign_of_a": "7 of 7", "same_strongest_shell": true, "mean_change_in_the_largest_principal_value_percent": 1}, "r²SCAN": {"overlap_of_the_atoms'_spins": 0.98, "shells_with_the_same_sign_of_a": "7 of 7", "same_strongest_shell": true, "mean_change_in_the_largest_principal_value_percent": 23}, "PBEsol": {"overlap_of_the_atoms'_spins": 0.93, "shells_with_the_same_sign_of_a": "6 of 7", "same_strongest_shell": true, "mean_change_in_the_largest_principal_value_percent": 31}}, "host_crystal": {"space_group": "C2/m", "primitive_cell_Å": ["0.0000 3.0398 0.0000", "-1.3888 0.0000 5.6410", "6.1283 -1.5199 0.0022"], "supercell_matrix": [[-2, -2, -1], [-4, 1, 0], [1, -1, -2]], "nearest_image_Å": 12.6}, "run_times": ["a rough start in PBEsol or PBEsol+U, an HSE06 relaxation, and the couplings in HSE06 and then in the three other methods, in VASP (170 atoms): 10,044 s on 32 vCPUs (AMD EPYC)."]}